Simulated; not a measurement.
{"formula": "Cs4Pd(PO4)2", "space_group": "P-1", "property": "refractive index and optical absorption", "method": {"name": "r²SCAN by independent particles, moved to HSE06's gap, without excitons, local fields, phonons or spin–orbit coupling", "program": "dft", "known_error": "In our tests on 54 crystals with direct gaps over 1.2 eV, it missed the refractive index measured below the gap by 3% on average, while Abbe numbers were about a quarter too high, and absorption near the edge was often only half the measured."}, "notes": ["If this gap lies between the filled and the empty d levels of Pd, excitations within that shell can absorb light far below it.", "The onsets share the error of HSE06's gap. We have no test on such crystals, and in our tests on nine compounds of Pd, Pt or Ir without moments, none an oxide, fluoride or chloride, HSE06 missed the measured gap by 0.3 eV on average, either way.", "Coordinates of k are in the reciprocal axes of the conventional cell.", "The remaining notes are on the crystal's structure and ground state.", "In our tests on compounds of Rh, Ir, Pd, Pt or Au with oxygen or a halogen, the gap in r²SCAN was typically 30 to 50% narrower than HSE06's, which may itself be too wide."], "caution": "The crystal's structure or ground state is in some doubt; see the notes after the results.", "structure": {"cell": {"a": 6.305, "b": 7.205, "c": 7.717, "alpha": 81.78, "beta": 71.82, "gamma": 72.71}, "sites": [["Cs", "2i", 0.2912, 0.7745, 0.5095], ["Cs", "2i", 0.3266, 0.3004, 0.1111], ["Pd", "1a", 0, 0, 0], ["P", "2i", 0.1367, 0.2467, 0.722], ["O", "2i", 0.1172, 0.7636, 0.161], ["O", "2i", 0.1791, 0.2173, 0.5223], ["O", "2i", 0.1897, 0.4284, 0.7545], ["O", "2i", 0.2832, 0.0602, 0.813]], "relaxed_in": "r²SCAN", "starting_structure": "a calculated one from the Open Quantum Materials Database"}, "values": {"refractive_index_at_long_wavelengths": 1.65, "electronic_permittivity": 2.73, "refractive_index_at_589_nm": 1.67, "refractive_index_at_589_nm_by_polarisation": {"at 49° from a": 1.62, "at 38° from c": 1.63, "at 51° from b": 1.76}, "birefringence_at_long_wavelengths": 0.123, "birefringence_at_589_nm": 0.143, "abbe_number": 41, "onset_of_direct_absorption_at_1_per_μm_eV": 4.99, "onset_above_band_gap_eV": 1.03, "onset_of_direct_absorption_at_10_per_μm_eV": 5.54, "direct_absorption_at_589_nm_per_μm": 0, "efficiency_of_an_ideal_solar_cell_0.5_μm_thick_by_direct_absorption_percent": 0.0}, "ground_state": {"method": "r²SCAN", "program": "dft", "energy_above_hull_meV_per_atom": 0, "magnetic_order": "none"}, "notes_on_the_results": {"notes": ["Every transition is moved up by 1.56 eV, which makes the least direct gap 3.98 eV, as in HSE06. That is also its band gap, to within 0.02 eV.", "The transition across r²SCAN's least direct gap, at the zone-boundary point k = (0, 0.5, 0.5), is forbidden or nearly so: its Kane energy 2|p|²/m is under 0.01 eV. The first transition at that point whose mean Kane energy is 1 eV or more lies 1.60 eV higher.", "Direct absorption that is under 1 per μm, but can still matter in a thick piece, begins at the least direct gap of 3.98 eV.", "Some polarisation reaches 1 per μm at 4.22 eV, and each has done so by 6.21 eV. But they don't all reach it at once until 6.55 eV.", "Up to 11 eV, the mean ε₂, smoothed by 0.1 eV, has peaks of 0.22 at 5.1 eV, 5.4 at 5.6 eV and 2.2 at 7.4 eV.", "The remaining notes are on the crystal's structure and ground state.", "The crystal's relaxation moved far from the starting structure."]}, "run_times": {"this_property": ["HSE06 single point with band energies (15 atoms, 36 k-points, bands at 6 k-points): 21 s on 16 vCPUs (AMD EPYC).", "r²SCAN single point with independent-particle optics (15 atoms, 60 k-points, 122 bands, k·p interpolation between the k-points): 2.0 min on 4 vCPUs (Intel Xeon).", "r²SCAN single point with independent-particle optics (15 atoms, 60 k-points, 1 k-point for the optics, 30 empty bands): 53 s on 4 vCPUs (Intel Xeon).", "Together these used 17 vCPU-minutes."]}}